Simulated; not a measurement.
{"formula": "ScCmCl6", "space_group": "C2", "property": "relaxed structure and formation energy", "method": {"name": "r²SCAN+rVV10", "program": "dft", "known_error": "On compounds of Pa to Cm in our tests, with or without rVV10, it missed over 50 measured formation enthalpies by 0.07 to 0.08 eV per atom and 147 volumes by 2.2% on average."}, "notes": ["DFT took every step of the relaxation. No distortion of lower symmetry was looked for, except any that an order of spins or orbitals brings, so the crystal may be unstable against one.", "The values with spin–orbit coupling rest on a further run, with no atom moved and the spins started along c. All the others leave it out. With Pa to Cm we haven't tested the coupling's effect on the formation energy against measurement, and it can differ much between functionals and between programs.", "The hull is built from a list of measured and predicted phases of these elements, in the same method. Most of those were relaxed by a learned potential and then loosely by DFT, which in a few left the potential's cell as it was.", "In our tests the cohesive energies of 22 transition metals missed by 0.4 eV per atom on average, and a compound carries its elements' errors in proportion.", "In our tests the cohesive energies of Th to Cm missed by up to 1 eV per atom.", "The density takes Cm's mass number as 247.", "A label such as Cl1 counts that element's sites, in the structure's order.", "Through its 6 Cl, Sc shares edges with 3 Cm. Through its 6 Cl, Cm shares edges with 3 Sc.", "Our list of phases has no other structure of this formula, so none was compared.", "Nearly all the compounds of Cm from which the hull is built are copies of like elements' compounds, so a missing competing phase is likelier than usual.", "Curium has no stable isotope, so this crystal is radioactive.", "The gap of a halide in r²SCAN+rVV10 is typically 25 to 35% too narrow, by our tests.", "With spin–orbit coupling a gap in r²SCAN+rVV10 is usually too narrow, so it needn't be nearer the real one than the gap without.", "r²SCAN+rVV10 can choose the wrong magnetic order, or give one to a crystal that really has none."], "caution": "Some of these results are doubtful; see the notes after them.", "structure": {"cell": {"a": 6.719, "b": 11.629, "c": 6.273, "beta": 111.01}, "sites": [["Sc", "2a", 0, 0, 0], ["Cm", "2a", 0, 0.332, 0], ["Cl", "4c", 0.2226, 0.1539, 0.2509], ["Cl", "4c", 0.2252, 0.9957, 0.7604], ["Cl", "4c", 0.2411, 0.85, 0.246]], "relaxed_in": "r²SCAN+rVV10", "before_relaxation": {"source": "a guess, made by putting other elements into another crystal's structure, with its cell estimated from like compounds, by learned potentials and a fit to DFT's volumes", "space_group": "C2", "cell": {"a": 6.882, "b": 11.897, "c": 6.716, "beta": 110.06}, "sites": [["Sc", "2a", 0, 0, 0], ["Cm", "2a", 0, 0.3332, 0], ["Cl", "4c", 0.213, 0.1568, 0.2347], ["Cl", "4c", 0.2256, 0.9898, 0.7681], ["Cl", "4c", 0.2452, 0.8533, 0.2334]]}}, "values": {"formation_energy_eV_per_atom": -2.513, "energy_above_hull_meV_per_atom": 58, "cohesive_energy_eV_per_atom": 4.54, "band_gap_eV": 3.71, "gap_is_direct": false, "least_direct_gap_eV": 3.93, "density_g_per_cm3": 3.66, "volume_Å3_per_atom": 28.6, "magnetic_order": "ferromagnetic", "kind_of_order_is_decided_in_this_method": false, "net_moment_μB_per_formula_unit": 7.0, "formation_energy_with_spin_orbit_eV_per_atom": -2.502, "band_gap_with_spin_orbit_eV": 3.39, "dimensions_of_bonding": 2, "is_polar": true, "nearest_neighbours_Å": {"Sc–Cl": 2.49, "Cm–Cl": 2.7}, "neighbours": {"Sc": "6 Cl (2 at 2.49 and 4 at 2.50 Å) [ScCl₆ octahedron]", "Cm": "6 Cl (2 at 2.70, 2 at 2.71 and 2 at 2.72 Å) [CmCl₆ octahedron, angles 79 to 95°]", "Cl1": "1 Sc at 2.50 Å and 1 Cm at 2.71 Å", "Cl2": "1 Sc at 2.49 Å and 1 Cm at 2.70 Å", "Cl3": "1 Sc at 2.50 Å and 1 Cm at 2.72 Å"}, "shortest_distances_of_other_pairs_Å": {"Sc–Cm": 3.86}, "lowest_mixture_of_other_formulas": [{"formula": "CmCl3", "space_group": "P6_3/m", "share_of_atoms": 0.5, "formation_energy_eV_per_atom": -2.631}, {"formula": "ScCl3", "space_group": "R-3", "share_of_atoms": 0.5, "formation_energy_eV_per_atom": -2.51, "structure_is_from": "the Materials Project"}], "energy_above_that_mixture_meV_per_atom": 58}, "notes_on_the_results": {"notes": ["Another state ties with parallel spins, which are shown by convention.", "The lowest orders that were compared lie within 1 meV per magnetic atom of each other, so in this method the crystal would order only below about 10 K, if at all, unless other pairs of spins couple more strongly.", "The strongest bonds, judged by their lengths, form layers, and the shortest contact between those is Cl–Cl at 3.57 Å.", "The formation energy is relative to hcp Sc (ferromagnetic in r²SCAN+rVV10, unlike the real metal; the moments lower that metal by about 40 meV per Sc atom), antiferromagnetic distorted double hcp Cm and Cl₂ molecules.", "The relaxed crystal is itself among the listed phases, one built by analogy with a form of GdScCl₆.", "The magnetic order is undecided, since the lowest states are too close to rank with confidence.", "The band gap runs from the top of the valence bands at Γ in the majority spin to the bottom of the conduction bands at the zone-boundary point k = (0.5, 0.5, −0.5) in the other. The least direct gap within one spin lies at the zone-boundary point k = (0, 1, 0). Here k is in the reciprocal axes of the conventional cell."]}, "run_times": {"relaxation_and_ground_state": ["r²SCAN+rVV10 single point, 7 runs (spin-polarised): from 33 s (8 atoms, 36 k-points, light settings) to 94 s (8 atoms, 36 k-points) on 4 vCPUs (Intel Xeon), summing to 6.1 min.", "r²SCAN+rVV10 single point, 9 runs (spin-polarised, light settings): from 14 s (16 atoms, 24 k-points) to 76 s (16 atoms, 90 k-points) on 16 vCPUs, summing to 5.4 min.", "r²SCAN+rVV10 relaxation, 7 runs (spin-polarised): from 48 s (8 atoms, 36 k-points, 2 steps) to 5.5 min (16 atoms, 24 k-points, 12 steps) on 16 vCPUs (Intel Xeon), summing to 17 min.", "r²SCAN+rVV10 single point with band energies, 2 runs (8 atoms, 192 k-points, spin-polarised): 58 s (bands at 58 k-points) and 88 s (bands at 97 k-points) on 16 vCPUs (Intel Xeon).", "r²SCAN+rVV10 single point with band energies (8 atoms, 30 k-points, bands at 12 k-points, spin-polarised): 2.2 min on 4 vCPUs (Intel Xeon).", "r²SCAN+rVV10+SOC single point with band energies, 2 runs (8 atoms, 30 k-points): 70 s (bands at 12 k-points) and 9.2 min (with a search for the band edges over many further k-points) on 16 vCPUs (Intel Xeon).", "Together these used 9.9 vCPU-hours."]}}